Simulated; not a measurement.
{"formula": "Ba2Zn4SnSi3", "space_group": "P-4m2", "property": "optical response and colour of a metal", "method": {"name": "r²SCAN", "program": "dft", "known_error": "In our tests on 21 metals, its reflectance near 633 nm missed the measured one by 4 percentage points in the median, but by 19 to 28 in copper, TiN and AuAl₂, and in an earlier test by 38 in VN."}, "notes": ["The spectrum is that of independent particles, without local fields or spin–orbit coupling. The free electrons' damping isn't calculated, but taken as 0.1 eV. The transitions between bands are smeared by 0.1 eV, and their lifetimes, which would smooth peaks and dips, are left out.", "A reflectance is a flat surface's at normal incidence, and the colour is that of its mirror reflection in daylight. They and ε are means over polarisations. The film is free-standing and has that mean ε, and the sunlight is AM1.5G. The sphere is far smaller than the wavelength, and a value for a range is a mean over photon energy.", "The lowest plasmon is taken as the first energy at which ε₁ rises through zero with an ε₂ under 2, or under 5 if that zero is sharp. The strongest peak of energy loss can lie far higher. Over 8 eV ε₁ often grazes zero, so the plasmon can be many eV wide, and another zero could have counted. Its energy hasn't been tested against measurement."], "structure": {"cell": {"a": 4.503, "c": 10.714}, "sites": [["Ba", "2g", 0, 0.5, 0.238], ["Zn", "1a", 0, 0, 0], ["Zn", "1b", 0.5, 0.5, 0], ["Zn", "2g", 0, 0.5, 0.6426], ["Sn", "1c", 0.5, 0.5, 0.5], ["Si", "1d", 0, 0, 0.5], ["Si", "2g", 0, 0.5, 0.8758]], "relaxed_in": "r²SCAN", "starting_structure": "a calculated one from the Alexandria database"}, "values": {"unscreened_plasma_energy_of_free_electrons_eV": 4.38, "least_unscreened_plasma_energy_over_polarisations_eV": 1.14, "polarisation_of_plasmon_and_onset": "across c", "lowest_plasmon_eV": 12.45, "interband_onset_eV": null, "reflectance_percent": {"450 nm": 56, "550 nm": 50, "633 nm": 48, "650 nm": 48}, "permittivity_at_633_nm": {"ε1": 10, "ε2": 19}, "interband_ε2": {"0.5 eV": 42, "0.75 eV": 29, "1 eV": 14, "1.25 eV": 9.3, "1.5 eV": 9.9, "2 eV": 19, "3 eV": 21, "5 eV": 7.0}, "colour_CIELAB": {"L*": 76, "a*": 0, "b*": -5, "C*": 5}, "sunlight_absorbed_by_an_opaque_piece_percent": 44, "daylight_through_a_10_nm_film_percent": 20, "width_of_hyperbolic_range_eV": 0.33, "absorption_of_a_small_sphere_in_water_um2_per_um3": {"400 to 700 nm": 10, "700 to 1350 nm": 6.7}, "mean_interband_ε2_from_800_to_2500_nm": 19}, "ground_state": {"method": "r²SCAN", "program": "dft", "energy_above_hull_meV_per_atom": 45, "magnetic_order": "none"}, "notes_on_the_results": {"notes": ["The free electrons' plasma energy is 4.38 eV (5.3 across c and 1.1 along c). The plasmon is given for light polarised across c, where the crystal conducts best. That polarisation's ε₁ first rises through zero at 1.55 eV, but with an ε₂ of 11 that is too damped to count as a plasmon. The lowest zero that is sharp, or has little loss, is the plasmon at 12.45 eV.", "Up to 8 eV, the mean ε₂ of the transitions between bands has a local peak of 25 at 2.6 eV. For light polarised across c, the ε₂ of the transitions between bands is already over 1 at 0.3 eV, the lowest energy that is looked at, so no onset is given. A clear window, in which it stays under 1 just above the plasmon, is looked for only where the plasmon lies under 5 eV.", "At 633 nm, depending on the polarisation, it reflects 45% across c and 53% along c, a contrast of 8 points.", "Between 0.5 and 5 eV, a small sphere of it in water absorbs with its most prominent peak at 1.49 eV, where its cross-section for each volume is 11 μm² per μm³ and ε is −2.0 + 11i for the polarisation that absorbs most. By 5 eV that cross-section has risen further, to 74. The sphere's plasmon needs ε₁ near −3.5 and a small ε₂.", "From 0.92 eV to 1.25 eV the crystal is hyperbolic: ε₁ is negative for one polarisation and positive for another, and in both larger in size than ε₂. The loss matters least at 1.11 eV, where ε is −21 + 14i across c and 15 + 9.7i along c. Its lower end is set by the positive ε₁, and just beyond it ε is 14 + 14i along c. Its upper end is set by the negative ε₁, and just beyond it ε is −11 + 11i across c. The next widest such range is from 0.30 to 0.50 eV."]}, "run_times": {"this_property": ["r²SCAN single point with independent-particle optics (10 atoms, 294 k-points, 147-point k-mesh for the optics, 120 bands, k·p interpolation between the k-points): 89 s on 4 vCPUs (Intel Xeon)."]}}